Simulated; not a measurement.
{"film": "amorphous In–Ga–Zn oxide (In:Ga:Zn = 1:3:2)", "defect": "a doubly ionised oxygen vacancy", "series": "Oxygen vacancies in whole cells of amorphous In–Ga–Zn oxides, from film to film", "method": "Plane-wave PAW DFT in our DFT code, at the one k-point (¼, ¼, ¼) and at the film's own fixed lattice. r²SCAN found the structures, with the middle of a smooth cutoff at 330 eV in the searches and then at 540 eV. HSE06, DD-PBE0 and HISS are single points at those structures, at 510 eV. DD-PBE0 has 1/ε∞ = 0.294 of exact exchange, by the film's calculated ε∞, and HISS is a double range-separated hybrid. An even number of electrons was relaxed without spin, and then tested for a lower magnetic state in r²SCAN, but not in the hybrids. \"HSE06, relaxed\" has each structure converged again in HSE06. The search alone was at the k-point (½, ½, ½). A site is named by the metals about its O in the perfect film. A vacancy's site is the O's place that is left over when all O are matched to those by the least movement. The vacancy was relaxed at every O, and again with each near O halfway into it. Further starts came from a learned potential, which relaxed nine hard shakes at every O, and annealed the 16 lowest sites for 16 ps at up to 900 K. The neutral vacancy was relaxed at every O and about the lowest ionised forms, with metals drawn together, but had no anneal of its own, which may raise the level. A neutral form counts only if it keeps its electrons, though one that gives them to the conduction band may lie lower. A minimum or a hop wasn't kept if its atoms that move over 0.5 Å (16 or more, for a neutral form) form a chain across the cell, and so join their own images. A glass can relax for good when it's disturbed. So at low or limiting minima the defect was undone and the film relaxed, and any gain of over 0.05 eV was added back there, and at each minimum that is nearer to that film than to the first. That test can miss a gain, so a low site may still owe some of its depth to one. It can also find a gain that a form hadn't taken, which puts that form too high. A vacancy's O was put back in its own place and in other holes, 24 of them for the lowest sites. A minimum's chain across the cell was counted from the first film. But once the search had ended, up to two refused minima of charge +2 were tested further, if they lay over 0.05 eV under the lowest and had no chain as counted from a film that had relaxed for good. Each was kept if it stayed that low after more tests for a gain, and also after allowing for its change against plain vacancies in a cell four times as large. A gain that those tests found was also added back at any kept minimum that is nearer to its film than to every earlier one. The table's energies are r²SCAN single points at 540 eV on the search's structures. An O's lowest minimum may also be one that the search for hops came upon, and the low sites were searched hardest. The cell's lowest were relaxed again at 540 eV. A linear fit of ours, of the hybrids' energies to interatomic distances, then picked any further minima of charge +2 that a hybrid might put under the lowest, and up to three of those were converged too. One was passed over if it lay in another relaxed film, or if its own or a neighbour's undoing showed a gain in r²SCAN, or by that fit one of over half its depth in a hybrid. No value is the fit's. A formation energy has the Fermi level at the same method's conduction edge, with the atoms at rest, counts O from ½O₂ and H from ½H₂, and has Kumagai and Oba's correction for a charge's images, as the mean over the cell's converged structures at that charge. The level is the Fermi level at which the lowest forms that were found at the two charges tie, wherever they lie in the cell. It's counted from that edge, so one in the gap is negative. Lengths, charges and harmonic wavenumbers are r²SCAN's. In, Ga and Zn count as bonded to O within 2.65, 2.35 and 2.5 Å, and to H within 2.45, 2.2 and 2.25. A bond to O is broken or made if it passes that by 0.15 Å on both sides.", "film's_making": "The film is modelled by 8 cubic, periodic and stoichiometric cells of 168 atoms, with no surface and no hydrogen of their own. A learned potential cooled each from a melt, at 10 K/ps from 1,900 to 700 K, at no pressure. r²SCAN relaxed the cells to zero pressure, though a cube keeps a shear stress of about 1 GPa, and aged them: it put a vacancy (neutral, and +2) or a proton at each O, or a hydride beside each metal atom, relaxed, undid that and relaxed again, and kept any form that was over 0.04 eV lower with no O–O or metal–metal bond. A wider search can still find lower ones. A sputtered or ALD film isn't made so, and its structure may differ.", "known_errors": "In six cells of different compositions, r²SCAN's search for the ionised vacancy went on with more starts at every O, about 65% more hops and a longer anneal at 1,000 K, which lowered the lowest site in two, by 0.05 and 0.15 eV (2 and 10% of the long-range barrier). None of those cells was of lowered density. A minimum that is nearer to several relaxed films than to the first takes the greatest of their gains, which may be too much. At the search's own sites every method takes r²SCAN's gain, which the lowest has in about a third of the cells. Some of a site's depth in a hybrid may be a gain of the film's that r²SCAN lacks. The remaining tests were of defects at single sites in such films. Forms in five compositions were relaxed again in cells eight times as large, in r²SCAN at the lower cutoff and with no new search. Some bare vacancies then gave their electrons to the band, and fell by 0.4 to 1.5 eV (30% of r²SCAN's gap or more), so the small cell can hold forms that a film wouldn't. They were all three neutral ones whose filled level lay within 0.3 eV of the conduction edge, three of 13 from there to 0.7, and seven of nine at +1 within 0.6, but none of 13 deeper forms. With electrons kept at the defect, 39 levels moved by 0.05 eV (root mean square; 4% of that gap), and 81 formation energies by 0.06, but 20 others, in which more than five atoms move over 0.5 Å, by 0.18 (15%). At the same structures, 16 r²SCAN levels differed in VASP by 0.04 eV, and 40 formation energies by 0.07 (root mean squares; 3 and 5% of the gap). From each method's conduction edge, 29 levels lay on average 0.57 eV higher in r²SCAN than in the RPA with G₀W₀'s edge, and 0.40 higher in HSE06 (19 and 14% of G₀W₀'s gap). DD-PBE0's and HISS's differed from the RPA's by 2 and 5% of it (root mean squares), though their gaps are 17% wider.", "lab_check": "We found no measured thermodynamic level or formation energy of this defect in an amorphous film, so those and their trends with composition are unchecked. In crystalline ZnO, each method makes the vacancy deep, with no stable +1 charge, as is observed. Its filled level's depth there was 32% (1.0 eV) less than its absorption peak's energy in HSE06, which misses our bar of 0.8 eV, and 9 to 11% less in DD-PBE0 and HISS. With no bar set, 53 neutral vacancies' filled levels in amorphous InGaZnO₄ were compared with the mean optical depths of states in two sorts of transistor, which were put down to vacancies only by comparison with DFT. On average HSE06's were 17 and 31% too shallow, DD-PBE0's 36 and 13% too deep, and HISS's within 15%. HSE06's gap of amorphous InGaZnO₄ is 21% under measured ones, and DD-PBE0's and HISS's are 8 to 9% over.", "cell": {"name": "cell 2", "atoms": "In12 Ga36 Zn24 O96", "side_Å": 12.81, "film's_density_g/cm³": 5.48, "defects_per_cm³": "5e+20"}, "table_in_r²SCAN": {"columns": "the O that was taken out and its metals; after a plain relaxation, the O whose place is vacant, the furthest move of an atom in Å and the energy; and the energy of the lowest minimum that was found with the first O's place vacant. Energies are in eV, over the table's lowest.", "rows": ["72 InGaZn 72 1.2 1.87 1.56", "73 Ga2Zn 73 1.0 3.00 3.00", "74 InGa2 74 1.0 2.38 2.38", "75 InGaZn2 75 1.2 2.86 2.81", "76 Ga2Zn 76 1.2 3.01 3.01", "77 Ga3 77 1.1 2.20 1.32", "78 InZn3 78 0.5 1.18 1.15", "79 InGa2 79 0.5 4.12 4.10", "80 InGaZn 80 0.4 3.37 2.63", "81 Ga2Zn 81 1.7 1.64 1.27", "82 Ga2Zn 82 1.2 1.33 1.29", "83 In2Ga2 83 0.8 1.27 1.02", "84 Ga2Zn 84 1.4 2.21 1.74", "85 GaZn3 85 0.8 1.26 1.17", "86 Ga2Zn 86 1.0 1.23 0.60", "87 Ga2Zn2 87 0.8 1.45 1.32", "88 Ga2Zn 88 0.8 1.37 1.11", "89 InZn2 89 1.1 0.94 0.89", "90 Ga3 90 1.1 2.16 1.59", "91 InGa2 91 0.8 3.35 3.35", "92 Ga2Zn 92 0.6 2.56 2.56", "93 Ga2Zn2 117 3.0 1.55 none", "94 Ga2Zn 94 1.1 2.54 1.74", "95 InGaZn 121 2.0 0.77 2.69", "96 GaZn2 96 1.1 1.32 1.30", "97 InGa2Zn 97 0.8 3.19 3.19", "98 InGa2Zn 98 0.9 3.75 3.08", "99 InGa2 99 0.9 2.97 2.81", "100 InGaZn2 100 1.1 1.46 1.26", "101 Ga2Zn 101 1.4 2.35 2.35", "102 InGa2 127 1.7 0.35 0.86", "103 Ga2Zn 127 3.0 0.35 0.83", "104 Ga2Zn 104 1.6 1.65 1.65", "105 InGaZn 144 1.9 1.90 1.62", "106 InGaZn2 106 0.9 3.30 3.30", "107 In2Ga 107 1.2 1.25 1.12", "108 Ga2Zn 108 0.8 2.74 0.56", "109 In3Zn 109 0.7 1.72 1.62", "110 GaZn2 110 0.9 1.86 1.66", "111 Ga2Zn 111 0.9 0.86 0.67", "112 Ga3 112 1.6 1.71 1.62", "113 Ga2Zn 113 1.2 1.86 1.86", "115 InGaZn 115 1.6 1.45 1.45", "116 Ga3Zn 122 2.7 0.96 3.70", "117 In2Ga 117 0.7 1.55 1.17", "118 Ga2Zn 118 1.1 2.99 2.76", "119 Ga3 119 0.9 2.62 2.62", "120 In2Ga 120 0.9 1.45 1.45", "121 InGaZn 121 1.1 0.15 0.00", "122 InGaZn 122 0.8 0.96 0.90", "123 Ga2Zn2 123 0.4 3.57 3.54", "124 InGaZn2 124 1.3 1.82 1.62", "125 GaZn2 125 0.9 1.88 1.74", "126 Ga2Zn 126 1.1 2.43 2.43", "127 InGa2Zn 127 1.3 0.84 0.17", "128 In2GaZn 128 0.9 1.70 1.56", "129 In2GaZn 129 0.9 2.21 2.21", "130 Ga2Zn 130 0.8 1.36 0.87", "131 InGaZn2 131 0.9 1.49 1.33", "132 In2Zn2 132 1.3 1.62 1.62", "133 In3Zn 133 0.5 1.99 1.91", "134 In2Ga 134 1.0 0.43 0.43", "135 Ga2Zn 135 0.6 4.12 3.95", "136 InGaZn 136 1.1 2.51 2.45", "137 Ga2Zn 137 0.6 3.99 2.53", "138 In2Zn 121 1.8 0.80 none", "139 InGaZn2 122 2.1 0.96 1.20", "140 Ga2Zn 140 1.2 1.40 1.40", "141 Ga2Zn 141 1.0 3.16 2.87", "142 InGa2 142 1.1 3.08 2.43", "143 InGaZn2 143 1.3 2.04 2.04", "144 InGaZn 144 1.1 1.58 0.88", "145 InGa2 145 0.9 1.74 0.83", "146 InGa2Zn 146 1.5 1.78 1.78", "147 GaZn2 147 0.8 3.38 3.07", "148 Ga2Zn 148 0.9 2.59 2.59", "149 Ga3Zn 149 1.3 0.82 0.82", "150 Ga2Zn 150 1.2 1.60 1.60", "151 Ga2Zn2 151 1.2 2.63 2.45", "152 Ga2Zn 152 1.5 1.99 1.99", "153 In2Zn2 153 1.0 0.93 0.85", "154 InGa2 154 0.5 3.66 3.66", "155 InGaZn 155 0.7 2.53 2.24", "156 InGa2 156 1.0 1.30 0.82", "157 Ga2Zn 157 1.2 3.35 3.35", "158 InGa2 158 1.3 2.33 2.33", "159 GaZn2 159 0.9 1.12 0.91", "160 In2Ga 100 2.3 1.46 2.76", "161 InGaZn 161 0.6 3.32 1.64", "162 Ga3 162 1.4 0.91 0.80", "163 InGa2Zn 163 0.9 1.43 1.43", "164 In2GaZn 164 1.1 2.21 2.20", "165 GaZn2 165 1.1 2.10 2.10", "166 Ga2Zn 166 0.8 1.80 1.79", "167 InGaZn 167 0.8 2.04 1.47"], "after_a_plain_relaxation": {"mean_eV": 1.98, "standard_deviation_eV": 0.91, "mean_by_metals_eV": {"In2Ga": "1.23 at 5 sites", "InGaZn": "1.87 at 12 sites", "Ga3": "1.92 at 5 sites", "GaZn2": "1.94 at 6 sites", "InGaZn2": "1.99 at 7 sites", "In2GaZn": "2.04 at 3 sites", "InGa2Zn": "2.20 at 5 sites", "Ga2Zn": "2.20 at 27 sites", "Ga2Zn2": "2.30 at 4 sites", "InGa2": "2.53 at 10 sites"}}}, "O_whose_plain_relaxation_failed_or_spanned_the_cell": {"Zn4": 1}, "cell's_gap_eV": {"r²SCAN": 1.63, "HSE06": 2.78, "DD-PBE0": 3.92, "HISS": 3.7, "HSE06, relaxed": 2.83}, "lowest_at_charge_+2": [{"site": "O 121 (InGaZn)", "its_metals_in_the_perfect_film_(and_how_many_O_each_has)": "Ga at 1.81 Å (4 O), Zn at 1.96 Å (4 O), In at 2.11 Å (5 O)", "film's_change": {"furthest_move": "O by 1.17 Å", "move_over_0.5_Å": "5 O and 1 Ga", "bonds_broken": "1 In–O and 1 Ga–O", "bonds_made": "3 Ga–O and 1 Zn–O"}, "atoms_within_3.5_Å_xyz": "Zn -1.25 -0.60 1.02; O 0.65 -1.54 0.91; O -1.26 1.24 1.26; Ga 2.11 -0.36 0.72; In -0.37 -1.03 -2.13; O 0.81 0.65 -2.18; O -2.01 -1.14 -0.81; Ga 0.29 2.20 1.36; O 1.79 1.15 1.64; O 0.53 3.10 -0.24; O 3.13 -0.23 -0.80; O 0.96 -2.56 -1.76; O -1.90 -2.29 1.76", "formation_energy_eV": {"r²SCAN": 2.3, "HSE06": 2.55, "DD-PBE0": 3.54, "HISS": 3.56, "HSE06, relaxed": 2.6}, "notes": ["Here or in a minimum beside it the film itself has relaxed for good, for which 0.06 eV, from the search, was added to every method's energy."]}, {"site": "O 121 (InGaZn)", "its_metals_in_the_perfect_film_(and_how_many_O_each_has)": "Ga at 1.81 Å (4 O), Zn at 1.96 Å (4 O), In at 2.11 Å (5 O)", "film's_change": {"furthest_move": "O by 1.15 Å", "move_over_0.5_Å": "5 O and 1 Ga", "bonds_broken": "1 Ga–O", "bonds_made": "3 Ga–O and 1 Zn–O"}, "atoms_within_3.5_Å_xyz": "Zn -1.23 -0.62 1.03; O 0.65 -1.56 0.91; O -1.27 1.22 1.24; Ga 2.10 -0.37 0.69; In -0.38 -1.03 -2.14; O 0.79 0.65 -2.19; O -2.01 -1.15 -0.81; Ga 0.28 2.19 1.34; O 1.78 1.14 1.60; O 0.51 3.08 -0.27; O 3.11 -0.24 -0.83; O 0.94 -2.56 -1.79; O -1.88 -2.32 1.75", "formation_energy_eV": {"r²SCAN": 2.32, "HSE06": 2.54, "DD-PBE0": 3.53, "HISS": 3.52, "HSE06, relaxed": 2.59}, "notes": ["Here or in a minimum beside it the film itself has relaxed for good, for which 0.06 eV, from the search, was added to every method's energy."]}], "lowest_at_charge_0,_from_216_starts": [{"site": "O 138 (In2Zn)", "trapped_electrons": {"of_the_highest_filled_level": "In with 4 O has 27% (and gains 0.75 e), In with 4 O has 14% (and gains 0.39 e)", "closest_of_those_metals": "In–In at 2.93 Å, against 3.75 in the perfect film"}, "film's_change": {"furthest_move": "O by 1.40 Å", "move_over_0.5_Å": "2 O and 1 In", "bonds_broken": "1 In–O and 1 Zn–O", "bonds_made": "1 Zn–O"}, "atoms_within_3.5_Å_xyz": "In -1.08 -1.04 0.46; In -0.17 1.73 0.14; Zn 2.10 -0.74 0.04; O 0.70 -2.13 0.16; O -0.67 -0.77 2.49; O 1.47 -0.74 -2.14; O 0.26 2.05 -2.10; O 2.86 1.02 -0.39; O -2.54 -1.63 -0.99; O 2.38 -0.79 2.12; O -0.41 2.33 2.37; Ga 1.18 0.80 -3.04", "formation_energy_eV": {"r²SCAN": 2.87, "HSE06": 2.65, "DD-PBE0": 2.73, "HISS": 3.04, "HSE06, relaxed": 2.65}}, {"site": "O 105 (InGaZn)", "trapped_electrons": {"of_the_highest_filled_level": "Ga with 3 O has 20% (and gains 0.62 e), In with 4 O has 17% (and gains 0.54 e)", "closest_of_those_metals": "Ga–In at 2.67 Å, against 3.26 in the perfect film"}, "film's_change": {"furthest_move": "O by 0.92 Å", "move_over_0.5_Å": "1 O", "bonds_broken": "1 In–O"}, "atoms_within_3.5_Å_xyz": "In -1.33 -0.36 0.96; Ga -0.82 1.12 -1.21; O 1.73 -0.82 -0.28; Zn 1.77 -0.01 1.53; Zn 1.49 -0.26 -2.08; O 0.17 -0.48 2.60; O -0.37 2.84 -0.41; Ga 1.32 -2.58 0.08; O 0.49 1.28 -2.58; O -1.50 1.46 2.10; O 1.54 1.91 2.19; O -0.31 -3.27 -0.45; Ga 0.95 3.15 0.89; O 0.39 -1.60 -2.99; O -2.38 1.17 -2.21", "formation_energy_eV": {"r²SCAN": 3.04, "HSE06": 2.83, "DD-PBE0": 2.9, "HISS": 3.17, "HSE06, relaxed": 2.83}}], "level_(+2/0)_from_the_conduction_edge_eV": {"r²SCAN": 0.28, "HSE06": 0.05, "DD-PBE0": -0.4, "HISS": -0.24, "HSE06, relaxed": 0.03}, "methods_agree_on_its_sign": false, "notes": ["In the search, the defect was undone at 57 minima of charge +2, and gains of up to 0.85 eV were added back at 32 of all 572.", "Of the minima that the fit picked, 1 was converged and kept."], "run_times": ["rough r²SCAN relaxations of a search, in our DFT code, 122 runs (167 atoms): 62 to 3,114 s each on 4 vCPUs (AMD EPYC, Intel Xeon).", "relaxations with a learned potential, and not DFT, 2 runs (167 atoms): 86 to 88 s each on one shared H100.", "anneals by molecular dynamics, and relaxations with a learned potential, and not DFT, 2 runs (167 atoms): 323 to 358 s each on one shared H100.", "r²SCAN single points at the search's sites, with the search for lower states, in our DFT code, 7 runs (167 atoms): 2,518 to 5,974 s each on 8 vCPUs (AMD EPYC, Intel Xeon).", "r²SCAN relaxation and single point, in our DFT code, 8 runs (167 to 168 atoms): 157 to 638 s each on 8 vCPUs (AMD EPYC, Intel Xeon).", "single points in HSE06, DD-PBE0, HISS, with the search for lower states, in our DFT code, 15 runs (167 atoms): 39 to 75 s each on one H100.", "HSE06 relaxation and single point, in our DFT code, 6 runs (167 to 168 atoms): 20 to 36 s each on one H100.", "single points in HSE06, DD-PBE0, HISS, with the search for lower states, in our DFT code (168 atoms): 41 s on one H200.", "rough r²SCAN relaxations of a search, in our DFT code (168 atoms): 31 s on 8 vCPUs (AMD EPYC).", "single points in r²SCAN, HSE06, DD-PBE0, HISS, with the search for lower states, in our DFT code (168 atoms): 127 s on one H200.", "single points in HSE06, with the search for lower states, in our DFT code (168 atoms): 43 s on one H200.", "single points in HSE06, DD-PBE0, HISS, with the search for lower states, in our DFT code, 7 runs (167 atoms): 1,146 to 3,120 s each on 16 vCPUs (Intel Xeon).", "the whole cell's rough r²SCAN force constants, by finite differences, in our DFT code, 12 runs (167 atoms): 6,164 to 23,702 s each on 4 vCPUs (AMD EPYC, Intel Xeon).", "HSE06 relaxation and single point, in our DFT code, 2 runs (167 atoms): 842 to 992 s each on 16 vCPUs (Intel Xeon).", "r²SCAN saddle search and single point, in our DFT code, 15 runs (167 atoms): 175 to 564 s each on 8 vCPUs (AMD EPYC, Intel Xeon).", "HSE06 saddle search and single point, in our DFT code, 6 runs (167 atoms): 1,153 to 3,115 s each on 16 vCPUs (Intel Xeon).", "HSE06 saddle search and single point, in our DFT code, 9 runs (167 atoms): 30 to 70 s each on one H100.", "the whole cell's rough r²SCAN force constants, by finite differences, in our DFT code, 8 runs (167 atoms): 133 to 164 s each on one H100.", "the molecule O₂ in each method, in our DFT code (2 atoms): 68 s on one H200."]}